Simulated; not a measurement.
{"series": "SiCl2F*, on the clean faces of conductors", "what_changes": "the face", "about": "These values are gathered from the members' own records, and the series may have further members that aren't given here. A pair of members is compared in the methods that have both. The methods disagree on it if two put it in opposite orders, each by more than any stated margin, and it's otherwise too close to tell if one is within that margin. Signs are counted likewise. A percentage is null where the mean size is within the margin. Agreement between methods doesn't show that they're right.", "quantities": [{"quantity": "the energy of HF(g) + SiH4(g) + 2 HCl(g) → SiCl2F* + 3.5 H2(g), in eV", "methods_and_checks": ["Plane-wave PAW DFT. rev-vdW-DF2 made the structures and vibrations, from starts that learned potentials proposed, and r²SCAN+rVV10, optB88-vdW and RPBE are single points on those structures. optB88-vdW is close kin to rev-vdW-DF2, so their agreement shows little, and RPBE has no dispersion, so it binds large fragments too weakly. A star marks what is adsorbed. Each fragment is alone in its cell on a clean face, where a film that grows is crowded and rough. Energies are electronic, with no zero-point energy unless they say so. Against 9 binding energies of H, O and small molecules on Ru, Rh and Ir, derived from measurements, the mean absolute error was 0.33 eV (29% of the mean size) in rev-vdW-DF2, 0.49 (43%) in r²SCAN+rVV10, 0.33 (29%) in optB88-vdW and 0.29 (25%) in RPBE. In rev-vdW-DF2, all of them were too strong. RPBE's error is mostly that of NH₃ and two alkanes, which it binds too weakly or not at all. In rev-vdW-DF2, 7 differences between them of over 0.2 eV (0.61 on average) were 25% off, and 100% had the right sign. So rev-vdW-DF2 missed our pass mark (0.2 eV and 25%, with differences under 50% off and 85% right in sign). Trends between faces are barely tested. No measured case had a halogen, a precursor or a large ligand, or was on Mo or a compound."], "members": [{"member": "C49-TiSi₂(021)", "rev-vdW-DF2": -3.62, "r²SCAN+rVV10": -3.86, "optB88-vdW": -3.77, "RPBE": -2.65}, {"member": "C54-TiSi₂(111)", "rev-vdW-DF2": -3.61, "r²SCAN+rVV10": -3.69, "optB88-vdW": -3.72, "RPBE": -2.54}, {"member": "C54-TiSi₂(131)", "note": "In DFT 1 of its 5 starts didn't stay whole, and the lowest of those became SiCl* + Cl* + F*, so this minimum may be a high and short-lived one, whose energy is no guide to how strongly the face binds it.", "rev-vdW-DF2": -4.84, "r²SCAN+rVV10": -4.91, "optB88-vdW": -4.92, "RPBE": -3.53}, {"member": "CoSi(100)", "rev-vdW-DF2": -4.22, "r²SCAN+rVV10": -4.44, "optB88-vdW": -4.33, "RPBE": -3.1}, {"member": "CoSi₂(110)", "rev-vdW-DF2": -3.84, "r²SCAN+rVV10": -4.12, "optB88-vdW": -3.94, "RPBE": -2.75}, {"member": "CoSi₂(111)", "rev-vdW-DF2": -3.88, "r²SCAN+rVV10": -4.15, "optB88-vdW": -3.97, "RPBE": -2.82}, {"member": "CsCl-type RuSi(110)", "rev-vdW-DF2": -4.26, "r²SCAN+rVV10": -4.51, "optB88-vdW": -4.35, "RPBE": -3.11}, {"member": "HfSi(210)", "rev-vdW-DF2": -4.63, "r²SCAN+rVV10": -4.71, "optB88-vdW": -4.75, "RPBE": -3.36}, {"member": "IrSi(011)", "note": "In DFT 1 of its 5 starts didn't stay whole, and the lowest of those became SiClF* + Cl*, so this minimum may be a high and short-lived one, whose energy is no guide to how strongly the face binds it.", "rev-vdW-DF2": -4.34, "r²SCAN+rVV10": -4.72, "optB88-vdW": -4.4, "RPBE": -3.19}, {"member": "MnP-type RhSi(011)", "note": "In DFT 4 of its 5 starts didn't stay whole, and the lowest of those became SiClF* + Cl*, so this minimum may be a high and short-lived one, whose energy is no guide to how strongly the face binds it.", "rev-vdW-DF2": -4.01, "r²SCAN+rVV10": -4.27, "optB88-vdW": -4.13, "RPBE": -2.77}, {"member": "Mo₃Si(110)", "rev-vdW-DF2": -4.09, "r²SCAN+rVV10": -4.18, "optB88-vdW": -4.21, "RPBE": -3.0}, {"member": "Mo₅Si₃(110)", "rev-vdW-DF2": -3.92, "r²SCAN+rVV10": -4.06, "optB88-vdW": -4.04, "RPBE": -2.7}, {"member": "NbSi₂(10-12)", "rev-vdW-DF2": -3.68, "r²SCAN+rVV10": -3.75, "optB88-vdW": -3.76, "RPBE": -2.52}, {"member": "NiSi(010)", "rev-vdW-DF2": -3.82, "r²SCAN+rVV10": -4.13, "optB88-vdW": -3.95, "RPBE": -2.71}, {"member": "NiSi(111)", "rev-vdW-DF2": -3.9, "r²SCAN+rVV10": -4.15, "optB88-vdW": -4.07, "RPBE": -3.0}, {"member": "NiSi₂(111)", "rev-vdW-DF2": -3.65, "r²SCAN+rVV10": -3.89, "optB88-vdW": -3.83, "RPBE": -2.74}, {"member": "PtSi(011)", "rev-vdW-DF2": -3.85, "r²SCAN+rVV10": -4.17, "optB88-vdW": -4.01, "RPBE": -3.01}, {"member": "TaSi₂(10-12)", "rev-vdW-DF2": -3.66, "r²SCAN+rVV10": -3.8, "optB88-vdW": -3.78, "RPBE": -2.63}, {"member": "Ti₅Si₃(0001)", "note": "It has no spin in r²SCAN+rVV10, which would make the slab a stronger magnet. Its energy includes rev-vdW-DF2's change with spin less the clean slab's, of -0.01 eV. It had the program's warning on its electronic state: unconfirmed state.", "rev-vdW-DF2": -5.2, "r²SCAN+rVV10": -5.43, "optB88-vdW": -5.26, "RPBE": -3.87}, {"member": "ZrSi₂(021)", "rev-vdW-DF2": -3.9, "r²SCAN+rVV10": -4.13, "optB88-vdW": -4.03, "RPBE": -2.84}, {"member": "hexagonal MoSi₂(10-11)", "rev-vdW-DF2": -3.58, "r²SCAN+rVV10": -3.73, "optB88-vdW": -3.68, "RPBE": -2.42}, {"member": "tetragonal MoSi₂(110)", "rev-vdW-DF2": -4.35, "r²SCAN+rVV10": -4.36, "optB88-vdW": -4.41, "RPBE": -2.96}, {"member": "tetragonal MoSi₂(112)", "rev-vdW-DF2": -3.86, "r²SCAN+rVV10": -4.08, "optB88-vdW": -4.03, "RPBE": -3.04}, {"member": "tetragonal WSi₂(112)", "note": "In DFT 1 of its 5 starts didn't stay whole, and the lowest of those became SiClF* + Cl*, so this minimum may be a high and short-lived one, whose energy is no guide to how strongly the face binds it.", "rev-vdW-DF2": -3.89, "r²SCAN+rVV10": -4.13, "optB88-vdW": -4.06, "RPBE": -3.07}, {"member": "δ-Ni₂Si(100)", "rev-vdW-DF2": -4.31, "r²SCAN+rVV10": -4.54, "optB88-vdW": -4.42, "RPBE": -3.18}], "agreement": {"margin": 0.05, "all methods but RPBE": {"on_each_member's_sign": {"agree": 25, "disagree": 0}, "on_each_pair's_order": {"agree": 235, "disagree": 9, "too_close_to_tell": 56}}, "all methods": {"on_each_member's_sign": {"agree": 25, "disagree": 0}, "on_each_pair's_order": {"agree": 215, "disagree": 18, "too_close_to_tell": 67}}, "r²SCAN+rVV10 against rev-vdW-DF2": {"on_each_member's_sign": {"agree": 25, "disagree": 0}, "on_each_pair's_order": {"agree": 237, "disagree": 7, "too_close_to_tell": 56}, "mean_difference": -0.2, "mean_absolute_difference_as_percent_of_the_mean_size": 5.0, "mean_absolute_difference_in_changes_between_members_as_percent_of_their_mean_size": 24.2}, "optB88-vdW against rev-vdW-DF2": {"on_each_member's_sign": {"agree": 25, "disagree": 0}, "on_each_pair's_order": {"agree": 253, "disagree": 0, "too_close_to_tell": 47}, "mean_difference": -0.116, "mean_absolute_difference_as_percent_of_the_mean_size": 2.9, "mean_absolute_difference_in_changes_between_members_as_percent_of_their_mean_size": 9.4}, "RPBE against rev-vdW-DF2": {"on_each_member's_sign": {"agree": 25, "disagree": 0}, "on_each_pair's_order": {"agree": 228, "disagree": 13, "too_close_to_tell": 59}, "mean_difference": 1.1, "mean_absolute_difference_as_percent_of_the_mean_size": 27.2, "mean_absolute_difference_in_changes_between_members_as_percent_of_their_mean_size": 41.2}}}]}